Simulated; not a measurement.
{"formula": "FeIr2", "space_group": "Cmcm", "property": "magnetocrystalline anisotropy and orbital moments", "method": {"name": "r²SCAN with spin–orbit coupling, in the projected form, by second variation, summed by tetrahedra", "program": "dft", "known_error": "On 20 ferromagnetic metals in our tests, given their measured structures and orders, it had the measured easy direction for 16 and the anisotropy constant within a factor of two for 10, but another order can reverse its sign. r²SCAN has no unique form for spins that can tilt. On 60 random magnets with small cells, in the DFT code but with smearing, older PAW data and coarser k-meshes, the spin–orbit part in its multicollinear form, which we trust less, differed from the projected form's by a median of 21%, and had the other sign for 6. In the projected form, second variation came within 10% of self-consistent runs for 56 of the 58 of those that had both."}, "notes": ["With so heavy an element, second variation can be a third off a self-consistent result.", "The anisotropy is for 0 K, and includes the dipolar energy. We haven't tested the orbital moments against measurements.", "An element's sites are numbered as they come in the structure.", "The remaining notes are on the crystal's structure and ground state.", "r²SCAN puts the magnetic metals Cr, Fe and Co too low in energy beside many of their compounds, so one that has been made can seem unstable, most of all where that element is among its competing phases.", "A non-collinear magnetic order, of which none was calculated, may be lower.", "r²SCAN can give a metal moments that are too large, or that the real one lacks, and can choose the wrong order."], "caution": "The crystal's structure or ground state is in some doubt; see the notes after the results.", "structure": {"cell": {"a": 2.724, "b": 13.809, "c": 4.331}, "sites": [["Fe", "4c", 0, 0.1082, 0.25], ["Ir", "4c", 0, 0.4422, 0.25], ["Ir", "4c", 0, 0.7738, 0.25]], "relaxed_in": "r²SCAN", "starting_structure": "a calculated one from the Alexandria database"}, "values": {"anisotropy_constant_MJ_per_m3": 12.9, "anisotropy_energy_meV_per_magnetic_atom": 3.3, "easy_axis": "[0 −0.22 1]", "hard_axis": "a", "direction_is_clear_of_the_k_point_error": true, "orbital_moments_μB": {"spins along [0 −0.22 1]": {"Fe": 0.095, "Ir1": 0.023, "Ir2": 0.009}, "spins along [0 0.45 1]": {"Fe": 0.1, "Ir1": 0.024, "Ir2": -0.002}}}, "ground_state": {"method": "r²SCAN", "program": "dft", "energy_above_hull_meV_per_atom": 96, "magnetic_order": "antiferromagnetic"}, "notes_on_the_results": {"notes": ["In the calculated order, spins are parallel out to 2.72 Å, and opposed in half of the Fe–Fe pairs at 3.69 Å and in all at 4.33 Å. The real crystal's pattern can be another.", "Spin–orbit coupling is added to the collinear state by second variation. In r²SCAN the spin moments within atomic spheres are Fe ±3.04, Ir1 ±0.21, Ir2 ±0.08 μB.", "The easiest direction is [0 −0.22 1]. Spins along [0 0.45 1] cost 3.28 meV per magnetic atom more, and along a, the hardest, 4.16. The barrier between the first two is K = 12.89 MJ/m³, to within about 0.33 from the k-points and how they are summed. The order has less symmetry than the crystal, and these directions are for one of its domains.", "In meV per magnetic atom, the energy along [0 0.45 1] less that along [0 −0.22 1] is made of +3.20 from spin–orbit coupling in second variation with smearing, +0.03 from removing the smearing and +0.05 from the dipolar fields between the atoms (without a sample's shape). Half the change in each element's spin–orbit energy is Fe −0.35, Ir +3.45. That splits what two elements cause together equally between them, and would add up to the first part if second order were exact.", "Orbital moments are means over a site's atoms, projected on orthogonalised (Löwdin) atomic orbitals, in second variation, and positive where parallel to the atom's spin.", "The dipolar part is summed over the spin density of the run without spin–orbit coupling. It leaves out each atom's field on itself, taking an atom to be all the points that lie nearest to it.", "In its projected form, r²SCAN sees the spin density only along the direction that is being tested, so a tilt of the spins away from that direction has no exchange field.", "The finest k-mesh has 1,800 points. The directions' energies are summed on it by tetrahedra, which have no smearing but converge more slowly with the k-mesh. The density, the spin and orbital moments and the elements' shares have a Gaussian smearing of 0.1 eV. The PAW data and the cutoff, of 627 eV, are the defaults of the DFT code.", "The remaining notes are on the crystal's structure and ground state.", "Another structure of this formula, one from Alexandria in space group C2/m, lies 46 meV per atom below the crystal.", "In its magnetic order, a distortion strains the crystal by up to 0.2% and shifts atoms by up to 0.02 Å, which is averaged out in the structure that is given."]}, "run_times": {"this_property": ["r²SCAN single point (12 atoms, 225 k-points, spin-polarised): 34 s on 8 vCPUs (Intel Xeon).", "NumPy and SciPy, dipolar sum over the spin density: 6 s on 8 vCPUs (Intel Xeon).", "r²SCAN single point with force-theorem magnetic anisotropy, continued from the converged state (12 atoms, 225 k-points, 1,800-point k-mesh for the non-self-consistent bands, spin-polarised): 12 min on 8 vCPUs (Intel Xeon).", "Together these used 1.7 vCPU-hours."]}}